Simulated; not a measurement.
{"formula": "Fe2AlB2", "space_group": "Cmmm", "property": "dilute substitutional solute", "of": {"solute": "Co"}, "method": {"name": "r²SCAN supercell, relaxed in a fixed cell and corrected for its strain", "program": "dft", "known_error": "In pure non-magnetic metals, plain r²SCAN missed 22 measured heats of solution by 0.13 eV on average and up to 0.5, 32 changes of volume by 0.6 Å³ and up to 3.8, with transition metals' the worst, and 18 bindings with a vacancy by 0.07 eV and up to 0.2, and all three heats at saturation were 0.3 to 0.7 eV too high; no compound was checked; no magnet was checked in this functional."}, "notes": ["One atom of Co took the place of one of Fe or Al or B in a ferromagnetic supercell of 100 atoms that repeats every 10.7 Å, and the atoms were relaxed in the fixed cell. Each of three unlike sites was calculated.", "The remaining notes are on the crystal's structure and ground state.", "r²SCAN puts the magnetic metals Cr, Fe and Co too low in energy beside many of their compounds, so one that has been made can seem unstable, most of all where that element is among its competing phases.", "r²SCAN can give a metal moments that are too large, or that the real one lacks, and can choose the wrong order."], "caution": "The crystal's structure or ground state is in some doubt; see the notes after the results.", "values": {"replaces": "Fe", "heat_of_solution_from_its_element_eV": -0.59, "chemical_potential_of_the_replaced_atom_for_that_heat_from_its_element_eV": -0.69, "heat_of_solution_at_saturation_eV": 0.14, "change_of_volume_Å3_per_solute_atom": 0.6, "solute_moment_μB": 1.0}, "structure": {"cell": {"a": 2.89, "b": 10.939, "c": 2.864}, "sites": [["Fe", "4i", 0, 0.1472, 0], ["Al", "2c", 0.5, 0, 0.5], ["B", "4j", 0, 0.2943, 0.5]], "relaxed_in": "r²SCAN", "starting_structure": "a measured one from the Crystallography Open Database"}, "ground_state": {"method": "r²SCAN", "program": "dft", "energy_above_hull_meV_per_atom": 5, "magnetic_order": "ferromagnetic"}, "notes_on_the_results": {"notes": ["Its heat of solution on Fe is −0.59 eV, counted from ferromagnetic fcc Co (space group Fm-3m, lower in r²SCAN than its usual form), so dissolving it gives off heat. That is for the growth of the host that favours the solute most, with a chemical potential, counted from the element at 0 K, of −0.69 eV for Fe, in equilibrium with solid Al₂₃B₅₀ from the Materials Project and solid Fe₄Al₁₃ from the Materials Project. The heat would be 0.22 eV on Al and 2.89 eV on B, in the growth that favours each. So those differences needn't be site preferences. The Co prefers the site of Fe to that of Al by 1.24 eV where the host is grown poorest in Fe, the site of Fe to that of Al by 0.33 eV where it is poorest in Al, and the site of Fe to that of Al by 0.38 eV where it is poorest in B. At saturation the heat on Fe is 0.14 eV, with chemical potentials, counted from the elements at 0 K, of −0.57 eV for Co and −0.53 eV for Fe, in equilibrium with elemental B, solid CoAl from the Materials Project and solid CoB from the Materials Project. The higher the heat at saturation, the less dissolves. r²SCAN puts the magnetic metal Co too low in energy beside many of its compounds, so a heat that is counted from it may be some tenths of an eV too high, above all where the solute loses its moment.", "With the Co on Fe, relaxing moves the nearest atoms: 6 B by 0.01 Å outwards. The Co ends 0.02 Å off the site, and as nearest neighbours has 6 B at 2.15 to 2.18 Å. By the cell's stress and the host's bulk modulus, each atom of Co would swell the crystal by 0.6 Å³, or 6% of a mean atom's volume. The Co has a moment of 1.03 μB, along the host's. It changes the crystal's net moment by +0.64 μB.", "On Al the Co would change the volume by −1.5 Å³, has a moment of 1.67 μB along the host's, and has 2 B at 2.16 Å and 8 Fe at 2.61 Å. On B it would change the volume by +8.5 Å³, has a moment of 1.28 μB along the host's, and has 2 B at 1.95 Å, 1 Al at 2.17 Å and 4 Fe at 2.23 Å.", "No site between the atoms was calculated. Each cell was relaxed again after the Co had been pushed 0.3 Å off its place, so that no symmetry could hold it. That gained no more than 0.02 eV. A lower form may still have been missed. Zero-point motion and the entropy of vibrations are left out.", "The remaining notes are on the crystal's structure and ground state.", "The crystal lies 5 meV per atom above another structure of this formula, one from our own calculations in space group Pbam."]}, "run_times": {"this_property": ["Choice of a supercell: 2 s on 16 vCPUs (AMD EPYC).", "r²SCAN single point (5 atoms, 3,840 k-points, spin-polarised): 40 s on 16 vCPUs (AMD EPYC).", "r²SCAN single point, 11 runs (spin-polarised): from 40 s (5 atoms, 3,840 k-points) to 5.6 min (100 atoms, 192 k-points) on 16 vCPUs (AMD EPYC), summing to 21 min.", "r²SCAN relaxation in a fixed cell, 9 runs (100 atoms, 16 k-points, spin-polarised): from 54 s (4 steps) to 3.6 min (6 steps) on 16 vCPUs (AMD EPYC), summing to 18 min.", "Together these used 11 vCPU-hours.", "Its runs, timed or not, include those on the perfect crystal, but not any shared ones behind its elements' energies and its competing phases."]}}